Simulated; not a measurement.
{"formula": "CaInAlF6", "space_group": "P312", "property": "Seebeck coefficient against doping and temperature", "of": {"carriers": "electrons"}, "method": {"name": "Boltzmann equation at a constant relaxation time, on HSE06's bands with spin–orbit coupling, as our own script fitted them to its levels and r²SCAN's", "program": "The DFT code and BoltzTraP2 26.3.1", "known_error": "In our only tests with gaps over 1 eV in r²SCAN, on three oxides and TiCoSb, whose gaps reach 2.2 eV, it fell short of all 14 measured coefficients, typically by a third."}, "notes": ["BoltzTraP2 interpolated the bands from 119 k-points that symmetry leaves distinct, and misses further points near the edges by about 1 meV.", "Each mass is that of one parabolic band with as many electrons and the same conductivity or Seebeck coefficient.", "The values without an axis are for grains of all orientations side by side.", "While one sign of carrier conducts, the coefficient depends on how the relaxation time changes with energy, and not on its length. The second set of values has scattering in proportion to the density of states, which in doped crystals missed measurements by more, nearly always falling short, and sometimes had the wrong sign.", "The highest power factor is sought among the dopings of 10¹⁷ to 10²¹ per cm³ that give the coefficient the carriers' own sign, and leave the Fermi level within 0.5 eV of the gap.", "Doping only moves the Fermi level in the static crystal's bands, which is crude at 10²¹ per cm³. Phonon drag and polarons are left out, and whether the crystal can be so doped or so heated isn't calculated.", "The remaining notes are on the crystal's structure and ground state.", "The gap of a halide in r²SCAN is typically 25 to 35% too narrow, by our tests."], "structure": {"cell": {"a": 5.573, "c": 5.645}, "sites": [["Ca", "1a", 0, 0, 0], ["In", "1d", "1/3", "2/3", 0.5], ["Al", "1e", "2/3", "1/3", 0], ["F", "6l", 0.3904, 0.0725, 0.8172]], "relaxed_in": "r²SCAN", "starting_structure": "a calculated one from the Alexandria database"}, "values": {"net_doping_per_cm3": [1e+18, 1e+19, 1e+20, 1e+21], "seebeck_coefficient_microvolt_per_K": {"300 K": [-584, -387, -198, -59], "600 K": [-674, -475, -280, -107], "900 K": [-722, -524, -327, -142]}, "seebeck_coefficient_with_scattering_by_density_of_states_microvolt_per_K": {"300 K": [-530, -333, -150, -23], "600 K": [-617, -420, -226, -64], "900 K": [-670, -471, -276, -100]}, "seebeck_coefficient_by_axis_microvolt_per_K": {"a": {"300 K": [-584, -386, -197, -56], "600 K": [-671, -473, -277, -103], "900 K": [-719, -521, -324, -140]}, "c": {"300 K": [-586, -388, -200, -67], "600 K": [-680, -482, -288, -117], "900 K": [-730, -531, -334, -148]}}, "conductivity_over_relaxation_time_1e18_per_ohm_m_s": {"300 K": [0.029, 0.29, 2.8, 23], "600 K": [0.025, 0.25, 2.5, 21], "900 K": [0.022, 0.22, 2.2, 19]}, "conductivity_over_relaxation_time_by_axis_1e18_per_ohm_m_s": {"a": {"300 K": [0.031, 0.31, 3.1, 25], "600 K": [0.027, 0.27, 2.7, 22], "900 K": [0.023, 0.23, 2.3, 20]}, "c": {"300 K": [0.023, 0.23, 2.3, 20], "600 K": [0.021, 0.21, 2.1, 19], "900 K": [0.019, 0.19, 1.9, 17]}}, "fermi_level_above_the_conduction_band_bottom_eV": {"300 K": [-0.11, -0.05, 0.02, 0.16], "600 K": [-0.28, -0.16, -0.04, 0.14], "900 K": [-0.47, -0.29, -0.11, 0.11]}, "conductivity_mass_in_electron_masses": {"300 K": [0.99, 0.99, 1.0, 1.2], "600 K": [1.1, 1.1, 1.1, 1.3], "900 K": [1.3, 1.3, 1.3, 1.5]}, "seebeck_mass_in_electron_masses": {"300 K": [2.0, 2.0, 2.0, 2.0], "600 K": [2.0, 2.0, 2.0, 2.0], "900 K": [2.0, 2.0, 2.0, 1.9]}, "highest_power_factor_over_relaxation_time_1e10_W_per_m_K2_s": {"300 K": 12, "600 K": 27, "900 K": 39}, "doping_at_that_power_factor_per_cm3": {"300 K": 2e+20, "600 K": 5e+20, "900 K": 7e+20}, "seebeck_coefficient_at_that_power_factor_microvolt_per_K": {"300 K": -138, "600 K": -160, "900 K": -171}, "gap_of_these_bands_eV": 5.09}, "ground_state": {"method": "r²SCAN", "program": "dft", "energy_above_hull_meV_per_atom": 85, "magnetic_order": "none"}, "notes_on_the_results": {"notes": ["The bands are r²SCAN's, corrected by a fit to HSE06's own levels at 43 k-points. Near the edges the fit misses a point that is left out of it by about 1 meV, on average.", "The bands have a gap of 5.09 eV, against a gap of 4.37 eV in r²SCAN with spin–orbit coupling.", "Within 0.3 eV of their bottom, the conduction bands have minima at M (3 valleys). Valleys with a barrier of under 15 meV between them count as one."]}, "run_times": {"this_property": ["r²SCAN+SOC single point with band energies, 2 runs (9 atoms, 4×4×4 k-mesh): 9 s (bands at 44 k-points) and 17 s (bands at 111 k-points) on 16 vCPUs (AMD EPYC).", "r²SCAN+SOC single point with band energies (9 atoms, 4×4×4 k-mesh, bands at 13 k-points): 17 s on 4 vCPUs (Intel Xeon).", "Gaussian-process model of a hybrid's correction to the bands, 3 runs: 1 to 2 s each on 4 vCPUs (AMD EPYC), summing to 5 s.", "HSE06+SOC single point with band energies, 2 runs (9 atoms, 4×4×4 k-mesh, light settings): 71 s (bands at 18 k-points) and 3.3 min (bands at 12 k-points) on 16 vCPUs.", "BoltzTraP2, band interpolation and Boltzmann transport (9 atoms, 6 bands, 119 irreducible k-points): 5 s on 4 vCPUs (AMD EPYC).", "BoltzTraP2, band interpolation and search for valleys (9 atoms, 6 bands, 119 irreducible k-points): 2 s on 4 vCPUs (AMD EPYC).", "Together these used 80 vCPU-minutes."]}}